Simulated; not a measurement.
{"formula": "LaRhSb2", "space_group": "P4/nmm", "property": "relaxed structure and formation energy", "method": {"name": "r²SCAN+rVV10", "program": "dft"}, "notes": ["A learned potential took the relaxation's first steps, and DFT finished it. No distortion of lower symmetry was looked for, except any that an order of spins or orbitals brings, so the crystal may be unstable against one.", "The values with spin–orbit coupling rest on a further run, with no atom moved and the spins started along c. All the others leave it out.", "The hull is built from a list of measured and predicted phases of these elements, in the same method. Most of those were relaxed by a learned potential and then loosely by DFT, which in a few left the potential's cell as it was.", "In our tests the cohesive energies of 22 transition metals missed by 0.4 eV per atom on average, and a compound carries its elements' errors in proportion.", "The states at the Fermi level are averaged over about 0.1 eV.", "A label such as Sb1 counts that element's sites, in the structure's order.", "The formation energy is relative to double hcp La, fcc Rh and rhombohedral Sb.", "Our list of phases has no other structure of this formula, so none was compared.", "The magnetic orders were compared without spin–orbit coupling, which is strong on Rh, and can change which is lowest."], "caution": "Some of these results are doubtful; see the notes after them.", "structure": {"origin_choice": 2, "cell": {"a": 4.405, "c": 10.318}, "sites": [["La", "2c", 0.25, 0.25, 0.2519], ["Rh", "2a", 0.75, 0.25, 0], ["Sb", "2b", 0.75, 0.25, 0.5], ["Sb", "2c", 0.25, 0.25, 0.8603]], "relaxed_in": "r²SCAN+rVV10", "before_relaxation": {"source": "a calculated one from the Alexandria database", "space_group": "P4/nmm", "origin_choice": 2, "cell": {"a": 4.432, "c": 10.325}, "sites": [["La", "2c", 0.25, 0.25, 0.2512], ["Rh", "2a", 0.75, 0.25, 0], ["Sb", "2b", 0.75, 0.25, 0.5], ["Sb", "2c", 0.25, 0.25, 0.8567]]}}, "values": {"formation_energy_eV_per_atom": -0.959, "energy_above_hull_meV_per_atom": 77, "cohesive_energy_eV_per_atom": 4.87, "band_gap_eV": 0.0, "states_at_fermi_level_per_eV_per_atom": 0.6, "unenhanced_sommerfeld_coefficient_mJ_per_K2_per_mol_of_atoms": 1.43, "density_g_per_cm3": 8.05, "volume_Å3_per_atom": 25.03, "magnetic_order": "ferromagnetic", "kind_of_order_is_decided_in_this_method": false, "net_moment_μB_per_formula_unit": 0.35, "formation_energy_with_spin_orbit_eV_per_atom": -0.958, "band_gap_with_spin_orbit_eV": 0.0, "states_at_fermi_level_with_spin_orbit_per_eV_per_atom": 0.62, "dimensions_of_bonding": 3, "is_polar": false, "nearest_neighbours_Å": {"Rh–Sb": 2.63, "Sb–Sb": 3.11, "La–Sb": 3.32}, "neighbours": {"La": "8 Sb (4 at 3.32 and 4 at 3.38 Å) and 4 Rh at 3.41 Å [1 more Sb at 4.04 Å]", "Rh": "4 Sb at 2.63 Å, 4 Rh at 3.11 Å and 4 La at 3.41 Å", "Sb1": "4 Sb at 3.11 Å and 4 La at 3.38 Å", "Sb2": "4 Rh at 2.63 Å and 4 La at 3.32 Å"}, "lowest_mixture_of_other_formulas": [{"formula": "La2Rh3Sb4", "space_group": "Pnma", "share_of_atoms": 0.562, "formation_energy_eV_per_atom": -0.996, "structure_is_by_analogy": true}, {"formula": "LaSb", "space_group": "Fm-3m", "share_of_atoms": 0.25, "formation_energy_eV_per_atom": -1.52, "structure_is_from": "the Materials Project"}, {"formula": "RhSb2", "space_group": "P2_1/c", "share_of_atoms": 0.188, "formation_energy_eV_per_atom": -0.511, "structure_is_from": "the Materials Project"}], "energy_above_that_mixture_meV_per_atom": 77}, "notes_on_the_results": {"notes": ["The magnetic order is undecided, since the lowest states are too close to rank with confidence. DFT often gives a metal weak moments that the real one lacks, so this one's may not be real."], "on_the_method": {"known_error": "On compounds with a large volume per atom in our tests, it missed measured formation enthalpies by 0.06 eV per atom and volumes by 1.7% on average. Its competing phases and elements may have used any of our builds. Put on one zero, their energies agreed within 0.13 meV per atom in nine of ten, but about one magnetic run in fifty ended in another state."}}, "run_times": {"relaxation_and_ground_state": ["The learned potential PET-MAD, first guess at the structure, which DFT may not use (8 atoms): 11 s on 4 vCPUs (AMD EPYC).", "r²SCAN+rVV10 single point, 6 runs (8 atoms): from 11 s (192 k-points, light settings) to 21 s (256 k-points, spin-polarised, light settings) on 4 vCPUs (AMD EPYC), summing to 95 s.", "r²SCAN+rVV10 single point, 9 runs (spin-polarised): from 8 s (16 atoms, 98 k-points, light settings) to 19 s (16 atoms, 128 k-points, light settings) on 16 vCPUs (AMD EPYC), summing to 2.1 min.", "r²SCAN+rVV10 relaxation (8 atoms, 196 k-points, spin-polarised, 7 steps): 18 s on 16 vCPUs (AMD EPYC).", "r²SCAN+rVV10 single point (8 atoms, 192 k-points, spin-polarised, light settings): 94 s on 4 vCPUs (AMD EPYC).", "r²SCAN+rVV10 single point with band energies (8 atoms, 512 k-points, bands at 115 k-points, spin-polarised): 18 s on 16 vCPUs (AMD EPYC).", "r²SCAN+rVV10 single point with density of states (8 atoms, 147 k-points, 1,176-point k-mesh for the density of states, spin-polarised): 13 s on 16 vCPUs (AMD EPYC).", "r²SCAN+rVV10+SOC single point with density of states (8 atoms, 147 k-points, 1,176-point k-mesh for the density of states): 44 s on 16 vCPUs (AMD EPYC).", "Together these used 71 vCPU-minutes."]}}